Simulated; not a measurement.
{"formula": "Mo2CoB2", "space_group": "Immm", "property": "surface energy and work function", "of": {"face": "(0 0 1)", "terminations": ["Mo, with Mo at 0.70 Å beneath it as cut", "CoB2, with Mo at 1.42 Å beneath it as cut"]}, "method": {"name": "r²SCAN on a slab", "program": "dft", "known_error": "In our r²SCAN tests, work functions were 0.2 eV too low on average and up to 0.7 (37 faces of 16 crystals), and five elements' mean surface energies within 21% of measurement; compounds' are untested."}, "notes": ["The slab has no spin, so any moment that Co would take up at the face is left out.", "The surface stress is rough: in our test on one face of a metal, it went from 0.8 to 1.9 N/m with the mesh and the thickness.", "The cut breaks 41.9 Mo–B (2.32 to 2.50 Å), 27.9 Mo–Co (2.64 to 2.68 Å) and 7.0 Mo–Mo (2.84 Å) bonds per nm², for the two new faces together.", "The slab's two sides differ, so its energy and stress are their means, and any pair of numbers is in the order of the terminations.", "The slab is bare and stoichiometric. A learned potential (PET-OMat) chose its cut and starting positions, from which r²SCAN relaxed it, with its middle held. A reconstruction may have been missed, and no other thickness was tried."], "values": {"mean_surface_energy_J_per_m2": 3.75, "work_function_eV": [4.53, 5.1], "mean_tensile_surface_stress_averaged_over_directions_N_per_m": 3.5, "outer_atoms_move_out_from_slab_middle_A": [{"Mo": -0.13}, {"Co": -0.05, "B": -0.15}]}, "structure": {"cell": {"a": 3.154, "b": 4.538, "c": 7.08}, "sites": [["Mo", "4i", 0, 0, 0.2993], ["Co", "2b", 0, 0.5, 0.5], ["B", "4g", 0, 0.2943, 0]], "relaxed_in": "r²SCAN", "starting_structure": "a calculated one from the Materials Project", "slab": {"atoms": 20, "thickness_A": 14.2, "surface_cell": {"a": 3.15, "b": 4.54, "gamma": 90.0}}}, "ground_state": {"method": "r²SCAN", "program": "dft", "energy_above_hull_meV_per_atom": 0, "magnetic_order": "none"}, "notes_on_the_results": {"notes": ["Another cut of this face gives 3.91 J/m², as the mean of its two sides.", "Another cut of this face gives 3.74 J/m²."]}, "run_times": {"this_property": ["The learned potential PET-OMat, first guess at the structure, which DFT may not use (5 atoms): 10 s on 4 vCPUs (Intel Xeon).", "The learned potential PET-OMat, screening and relaxations of candidate slabs, 3 runs (at most 112 atoms): from 27 s (1 face) to 82 s (12 faces) on 16 vCPUs, summing to 2.3 min.", "r²SCAN relaxation in a fixed cell, 6 runs (cell with vacuum): from 34 s (30 atoms, 63 k-points, 5 steps) to 61 s (40 atoms, 54 k-points, 5 steps) on 16 vCPUs, summing to 4.2 min.", "r²SCAN single point, 9 runs: from 24 s (20 atoms, 324 k-points, cell with vacuum) to 69 s (40 atoms, 117 k-points, cell with vacuum) on 16 vCPUs (AMD EPYC), summing to 5.8 min.", "r²SCAN single point, 2 runs (5 atoms): 54 s (4,160 k-points) and 57 s (4,104 k-points) on 4 vCPUs (AMD EPYC).", "Together these used 3.4 vCPU-hours.", "These runs were for 6 cuts of its faces together."]}}